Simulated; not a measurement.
{"material": "amorphous Ga₀.₆Al₀.₄O₁.₅ on 4H-SiC", "family": "amorphous insulators on GaN and silicon carbide", "design": {"channel": "4H-SiC", "host": "Ga", "guest": "Al", "share": 0.4, "nitrogen": 0}, "what": "one cell of amorphous Ga₀.₆Al₀.₄O₁.₅", "formula": "Al20Ga30O75", "method": "Quenched from the melt with the learned potential PET-MAD, which also gave the vibrations, and relaxed with its cell in r²SCAN (our DFT code). The gap with vibrations is from one snapshot, so its difference from the gap at rest is noisy. A gap is at Γ. It passes over one filled level for every 20 anions, and up to as many empty ones that are spread over fewer than ten atoms. The optical permittivity is from r²SCAN in VASP.", "check_against_measurements": {"summary": "Barriers for holes were compared with 18 photoemission values from three groups, mostly of simple oxides on GaN. A change of insulator within one group's values was 0.63 eV off, against 1.03 eV for predicting no change, but among the metal oxides alone it was hardly better than predicting no change. Barriers for electrons failed the same check (1.6 eV off, no better than no change), and oxynitrides, the interface's own dipole and the other properties are unchecked.", "properties": {"barrier for holes": {"bar": "missed, with an error in a change of 0.63 eV, where 0.5 was allowed and predicting no change gives 1.03", "least_change_taken_as_resolved": "0.65 eV"}}, "failed": {"barrier for electrons": "an error in a change of 1.63 eV, against a bar of 0.50 and 1.60 for predicting no change"}}, "known_limit": "Against 12 measured cases on GaN and SiC, ten of this method's conduction edges were within about 0.8 eV, as often high as low. MgO's was about 3 eV too low, and that of an oxide of Al and Ti 1.5 eV too high. So a change in the barrier for electrons between insulators was no better than predicting none.", "caveats": ["By our own rule, a cell is partly crystallised if its cations' strongest Bragg peak is over half a perfect crystal's. Glassy ones have 0.15 to 0.4 of it, and some lie between.", "The hybrid's gaps of these glasses can miss those of real films by about 2 eV either way. Silica's is 9.9 eV against a measured 8.9 (Afanas'ev and Stesmans, 2000), and MgO's barriers on GaN are 2.3 eV for holes and 0.1 for electrons, against a measured 1.2 and 2.8 (Supardan and colleagues, 2019)."], "quench_ps": 14.4, "partly_crystallised": false, "density_g_cm3": 4.198, "optical_permittivity_zz": 3.121, "gap_ev": {"r2scan": 2.961, "hse06": 4.1, "dielectric_dependent_pbe0": 5.548, "dielectric_dependent_pbe0_with_vibrations": 5.313}, "cations": {"Al": {"anions_around": 4.45, "median_bond_angstrom": 1.785}, "Ga": {"anions_around": 4.467, "median_bond_angstrom": 1.9}}, "largest_force_left_ev_angstrom": 0.06, "structure_from_learned_potential": {"lattice_angstrom": [[11.46, 0.0, 0.0], [0.0, 11.46, 0.0], [0.0, 0.0, 11.46]], "sites_fractional": [["Al", 0.6229, 0.9561, 0.185], ["O", 0.7803, 0.8838, 0.742], ["O", 0.8959, 0.4414, 0.0473], ["O", 0.4895, 0.2238, 0.9044], ["Ga", 0.6792, 0.1379, 0.4098], ["O", 0.5306, 0.853, 0.0986], ["O", 0.1511, 0.0317, 0.9753], ["Al", 0.444, 0.5841, 0.9992], ["O", 0.2653, 0.0965, 0.4981], ["Ga", 0.2554, 0.7901, 0.2247], ["Ga", 0.7458, 0.2679, 0.7718], ["O", 0.7545, 0.8607, 0.1743], ["O", 0.4686, 0.5244, 0.6462], ["Al", 0.1727, 0.183, 0.9476], ["O", 0.6417, 0.4558, 0.5], ["Ga", 0.9878, 0.772, 0.2023], ["O", 0.0341, 0.0685, 0.4302], ["O", 0.6294, 0.2682, 0.3274], ["O", 0.6549, 0.0036, 0.0235], ["O", 0.8938, 0.0332, 0.9364], ["O", 0.1991, 0.9174, 0.3216], ["Ga", 0.0849, 0.0266, 0.2757], ["O", 0.2102, 0.503, 0.3841], ["Ga", 0.1892, 0.715, 0.9416], ["O", 0.112, 0.2376, 0.6413], ["Al", 0.6195, 0.1961, 0.189], ["O", 0.6841, 0.6884, 0.6879], ["O", 0.5923, 0.8672, 0.323], ["Ga", 0.0128, 0.9586, 0.0126], ["O", 0.1618, 0.8948, 0.5884], ["Al", 0.4283, 0.4067, 0.1927], ["Ga", 0.4273, 0.1958, 0.0531], ["O", 0.9141, 0.7784, 0.5786], ["Al", 0.2686, 0.9329, 0.9535], ["Al", 0.0207, 0.8623, 0.6429], ["O", 0.1571, 0.2768, 0.3885], ["Ga", 0.1065, 0.531, 0.2657], ["Ga", 0.8348, 0.5557, 0.2071], ["O", 0.888, 0.2143, 0.7374], ["O", 0.133, 0.4112, 0.1571], ["Ga", 0.4837, 0.8783, 0.6928], ["Ga", 0.404, 0.132, 0.8004], ["Ga", 0.2549, 0.313, 0.7077], ["O", 0.3737, 0.7192, 0.2997], ["O", 0.4288, 0.3041, 0.4699], ["Al", 0.2868, 0.3664, 0.4206], ["O", 0.2497, 0.1728, 0.8158], ["Al", 0.1829, 0.2792, 0.2279], ["O", 0.7353, 0.4307, 0.2006], ["Ga", 0.64, 0.4234, 0.3417], ["O", 0.2718, 0.2559, 0.0453], ["O", 0.7152, 0.1179, 0.8299], ["O", 0.4991, 0.0971, 0.1558], ["O", 0.9493, 0.5438, 0.3217], ["Ga", 0.0272, 0.5975, 0.7167], ["O", 0.7511, 0.687, 0.4751], ["Ga", 0.6154, 0.6085, 0.5623], ["O", 0.4055, 0.251, 0.6761], ["Al", 0.7575, 0.0999, 0.9797], ["O", 0.7802, 0.9244, 0.464], ["O", 0.4328, 0.0297, 0.6818], ["O", 0.0272, 0.572, 0.5536], ["Al", 0.0197, 0.2839, 0.756], ["O", 0.7373, 0.741, 0.9494], ["Al", 0.6868, 0.7804, 0.8098], ["O", 0.7147, 0.3604, 0.9102], ["Ga", 0.8971, 0.7109, 0.9567], ["Al", 0.1294, 0.1768, 0.4993], ["O", 0.3884, 0.8886, 0.4652], ["O", 0.7971, 0.1648, 0.5073], ["O", 0.5053, 0.51, 0.8808], ["O", 0.5528, 0.8534, 0.8399], ["O", 0.2428, 0.8393, 0.8381], ["O", 0.5381, 0.0777, 0.4656], ["O", 0.1269, 0.6883, 0.2172], ["O", 0.2856, 0.4116, 0.8371], ["O", 0.0289, 0.8022, 0.9731], ["O", 0.9546, 0.0037, 0.6534], ["O", 0.7447, 0.213, 0.0839], ["O", 0.5272, 0.3151, 0.1181], ["O", 0.0142, 0.4362, 0.7624], ["Ga", 0.9203, 0.6586, 0.4608], ["Ga", 0.6631, 0.7448, 0.0991], ["O", 0.6015, 0.8696, 0.582], ["Ga", 0.8453, 0.0334, 0.7704], ["Ga", 0.4151, 0.1493, 0.5432], ["Ga", 0.5123, 0.3807, 0.5881], ["O", 0.2361, 0.6955, 0.5039], ["O", 0.0614, 0.2784, 0.9083], ["O", 0.6995, 0.659, 0.2522], ["Ga", 0.8884, 0.037, 0.5022], ["Ga", 0.2309, 0.7654, 0.6816], ["O", 0.3911, 0.757, 0.6513], ["O", 0.5177, 0.67, 0.4503], ["O", 0.6154, 0.3318, 0.7098], ["O", 0.9203, 0.7764, 0.3443], ["O", 0.2547, 0.8242, 0.0653], ["O", 0.2126, 0.5959, 0.7006], ["O", 0.0681, 0.7543, 0.7401], ["O", 0.3389, 0.6472, 0.9073], ["O", 0.3569, 0.4884, 0.0835], ["Al", 0.5301, 0.9352, 0.9706], ["Al", 0.1862, 0.5529, 0.5364], ["O", 0.6918, 0.0733, 0.2619], ["O", 0.2505, 0.4112, 0.5726], ["Ga", 0.3608, 0.5483, 0.7709], ["O", 0.1178, 0.1493, 0.1872], ["Al", 0.379, 0.7304, 0.4717], ["O", 0.5419, 0.633, 0.1024], ["Al", 0.2459, 0.9442, 0.4702], ["Al", 0.7572, 0.8124, 0.588], ["Ga", 0.228, 0.4307, 0.0032], ["Al", 0.7672, 0.3631, 0.0578], ["O", 0.3988, 0.0148, 0.9404], ["O", 0.3263, 0.3253, 0.2682], ["O", 0.9171, 0.6032, 0.8452], ["O", 0.8997, 0.6694, 0.1129], ["O", 0.0041, 0.9314, 0.1715], ["Al", 0.5388, 0.9237, 0.453], ["O", 0.5035, 0.4927, 0.2923], ["Ga", 0.7546, 0.8073, 0.3353], ["O", 0.1257, 0.5581, 0.9652], ["Ga", 0.9879, 0.4713, 0.9229], ["Ga", 0.5575, 0.3655, 0.8629], ["Ga", 0.5247, 0.6556, 0.2791]]}, "structure_after_r2scan": {"lattice_angstrom": [[11.555, 0.189, 0.076], [0.189, 11.785, -0.152], [0.076, -0.152, 11.134]], "sites_fractional": [["Al", 0.6267, 0.9612, 0.1837], ["O", 0.7743, 0.8719, 0.7444], ["O", 0.8912, 0.4475, 0.0463], ["O", 0.4856, 0.2106, 0.9067], ["Ga", 0.676, 0.1366, 0.4119], ["O", 0.5368, 0.8622, 0.0962], ["O", 0.1472, 0.0257, 0.9737], ["Al", 0.4434, 0.5765, 0.0038], ["O", 0.2632, 0.1002, 0.4957], ["Ga", 0.2547, 0.7888, 0.2326], ["Ga", 0.7467, 0.2764, 0.7519], ["O", 0.7563, 0.8618, 0.1647], ["O", 0.4565, 0.5223, 0.6457], ["Al", 0.1587, 0.1759, 0.9517], ["O", 0.6431, 0.4575, 0.5012], ["Ga", 0.994, 0.7704, 0.1937], ["O", 0.0298, 0.0761, 0.434], ["O", 0.6334, 0.2672, 0.3301], ["O", 0.6529, 0.0154, 0.0087], ["O", 0.889, 0.0175, 0.9412], ["O", 0.2009, 0.9214, 0.3238], ["Ga", 0.0852, 0.0286, 0.2767], ["O", 0.2149, 0.5012, 0.3815], ["Ga", 0.1938, 0.7164, 0.9482], ["O", 0.109, 0.2421, 0.6434], ["Al", 0.6214, 0.1949, 0.1873], ["O", 0.6808, 0.6846, 0.6851], ["O", 0.6003, 0.8768, 0.3221], ["Ga", 0.0139, 0.9564, 0.0168], ["O", 0.1647, 0.8956, 0.5877], ["Al", 0.4286, 0.4003, 0.1961], ["Ga", 0.4208, 0.1844, 0.0596], ["O", 0.917, 0.7792, 0.5768], ["Al", 0.2684, 0.9299, 0.958], ["Al", 0.0252, 0.8595, 0.6377], ["O", 0.1576, 0.2768, 0.3853], ["Ga", 0.1095, 0.5322, 0.2645], ["Ga", 0.838, 0.5554, 0.1987], ["O", 0.8805, 0.3029, 0.6921], ["O", 0.1349, 0.4097, 0.1517], ["Ga", 0.4811, 0.8793, 0.6911], ["Ga", 0.3942, 0.1314, 0.7987], ["Ga", 0.2451, 0.3118, 0.7129], ["O", 0.3764, 0.7192, 0.3015], ["O", 0.4279, 0.3078, 0.469], ["Al", 0.2819, 0.3638, 0.4211], ["O", 0.243, 0.1745, 0.8208], ["Al", 0.1869, 0.2728, 0.2162], ["O", 0.7387, 0.4328, 0.2015], ["Ga", 0.6448, 0.4186, 0.3396], ["O", 0.2637, 0.2394, 0.056], ["O", 0.7483, 0.1307, 0.8182], ["O", 0.5039, 0.0959, 0.164], ["O", 0.9522, 0.5441, 0.3176], ["Ga", 0.0404, 0.5992, 0.7204], ["O", 0.7571, 0.6881, 0.4708], ["Ga", 0.6286, 0.611, 0.5512], ["O", 0.3929, 0.2458, 0.6775], ["Al", 0.7609, 0.1053, 0.9764], ["O", 0.7861, 0.9233, 0.4644], ["O", 0.4279, 0.0257, 0.6815], ["O", 0.035, 0.5755, 0.5532], ["Al", 0.0111, 0.2985, 0.7573], ["O", 0.7338, 0.7353, 0.9475], ["Al", 0.6793, 0.7743, 0.8089], ["O", 0.709, 0.354, 0.9098], ["Ga", 0.8938, 0.7209, 0.9545], ["Al", 0.1261, 0.1821, 0.4976], ["O", 0.3907, 0.8896, 0.4647], ["O", 0.7842, 0.1549, 0.5224], ["O", 0.4988, 0.4908, 0.8863], ["O", 0.5493, 0.8533, 0.8396], ["O", 0.2469, 0.8324, 0.8421], ["O", 0.5342, 0.0796, 0.4633], ["O", 0.1319, 0.6871, 0.2217], ["O", 0.2816, 0.4079, 0.8479], ["O", 0.0269, 0.8016, 0.9808], ["O", 0.9521, 0.9978, 0.6582], ["O", 0.7493, 0.2158, 0.0853], ["O", 0.5238, 0.3056, 0.1169], ["O", 0.0489, 0.4427, 0.7826], ["Ga", 0.9265, 0.659, 0.4572], ["Ga", 0.658, 0.7481, 0.0988], ["O", 0.6034, 0.8706, 0.5798], ["Ga", 0.8418, 0.006, 0.777], ["Ga", 0.4104, 0.1572, 0.5372], ["Ga", 0.5116, 0.3861, 0.5868], ["O", 0.2432, 0.6918, 0.5068], ["O", 0.0363, 0.2514, 0.905], ["O", 0.7007, 0.6625, 0.2431], ["Ga", 0.8863, 0.037, 0.5051], ["Ga", 0.2346, 0.7631, 0.6812], ["O", 0.3943, 0.7606, 0.6477], ["O", 0.5228, 0.67, 0.4473], ["O", 0.6006, 0.3175, 0.7071], ["O", 0.9208, 0.7713, 0.3378], ["O", 0.2517, 0.8253, 0.0712], ["O", 0.2163, 0.5975, 0.7061], ["O", 0.0721, 0.7569, 0.7378], ["O", 0.3389, 0.6401, 0.9133], ["O", 0.3573, 0.4875, 0.0922], ["Al", 0.5295, 0.9428, 0.9691], ["Al", 0.1936, 0.5536, 0.5374], ["O", 0.6988, 0.075, 0.2584], ["O", 0.2445, 0.4106, 0.5764], ["Ga", 0.3567, 0.5364, 0.7766], ["O", 0.109, 0.1492, 0.1878], ["Al", 0.3841, 0.7333, 0.4756], ["O", 0.5359, 0.6412, 0.1009], ["Al", 0.2503, 0.951, 0.4739], ["Al", 0.7596, 0.813, 0.5833], ["Ga", 0.2274, 0.4419, 0.0085], ["Al", 0.7705, 0.361, 0.0551], ["O", 0.3924, 0.0135, 0.9489], ["O", 0.3261, 0.3214, 0.266], ["O", 0.9217, 0.6108, 0.8414], ["O", 0.9063, 0.6663, 0.1076], ["O", 0.0046, 0.9302, 0.1789], ["Al", 0.5375, 0.929, 0.4533], ["O", 0.5084, 0.4883, 0.289], ["Ga", 0.7592, 0.8106, 0.3277], ["O", 0.1263, 0.5708, 0.9799], ["Ga", 0.9898, 0.4927, 0.9317], ["Ga", 0.5522, 0.3475, 0.8709], ["Ga", 0.5244, 0.6463, 0.2754]]}, "run_times": ["r²SCAN and HSE06 on the channel's crystal in our DFT code (8 atoms): 8 s on 16 vCPUs (Intel Xeon).", "melt, quench and vibrations of the glass with PET-MAD, 6 runs (125 atoms): 1,431 to 3,516 s each on 4 vCPUs (AMD EPYC, Intel Xeon).", "r²SCAN relaxation of the glass in our DFT code, 6 runs (125 atoms): 185 to 654 s each on 16 vCPUs (AMD EPYC, Intel Xeon).", "levels of the glass in our DFT code, once with HSE06 and twice with dielectric-dependent PBE0, 6 runs (125 atoms): 289 to 630 s each on 16 vCPUs (AMD EPYC, Intel Xeon).", "melt and quench of the insulator on the channel with PET-MAD, 10 runs (295 atoms): 761 to 2,225 s each on 16 vCPUs (AMD EPYC, Intel Xeon).", "r²SCAN relaxation of the stack in our DFT code, 10 runs (391 atoms): 231 to 528 s each on 16 vCPUs (Intel Xeon)."]}